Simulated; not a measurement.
{"material": "amorphous Ta₀.₆Ge₀.₄O₂.₃ on Ge₇Sn", "family": "amorphous insulators on silicon, germanium and other cubic channels", "design": {"channel": "Ge7Sn", "host": "Ta", "guest": "Ge", "share": 0.4, "nitrogen": 0}, "what": "one cell of amorphous Ta₀.₆Ge₀.₄O₂.₃", "formula": "Ta18Ge12O69", "method": "Quenched from the melt with the learned potential PET-MAD, which also gave the vibrations, and relaxed with its cell in r²SCAN (our DFT code). The gap with vibrations is from one snapshot, so its difference from the gap at rest is noisy. A gap is at Γ. It passes over one filled level for every 20 anions, and up to as many empty ones that are spread over fewer than ten atoms. The optical permittivity is from r²SCAN in VASP.", "check_against_measurements": {"summary": "This method failed its check, against internal photoemission from one group on 12 channels and photoemission from seven groups on silicon. Between channels, a change in the insulator's conduction edge over the channel's valence edge was 0.68 eV off (root mean square), where 0.5 was allowed and predicting no change gives 0.70. A change of insulator was 0.69 eV off for electrons, against 0.64, and 0.87 for holes, against 0.92. Without silica, both were about twice as far off as predicting no change. Against internal photoemission, the conduction edges of insulators other than silica lay 0.5 eV too low on silicon, on average, and 0.5 eV too high on germanium. Barriers for holes were 0.7 eV too high on average, and Al₂O₃'s and HfO₂'s on silicon 0.9 to 2.3 eV too high. Nine of the alloy channels weren't compared, SiGe among them. The channel's gap, which the barrier for electrons subtracts, is unchecked, as are the density, the permittivity and the bonds.", "properties": {}}, "caveats": ["By our own rule, a cell is partly crystallised if its cations' strongest Bragg peak is over half a perfect crystal's. Glassy ones have 0.15 to 0.4 of it, and some lie between.", "The hybrid's gaps of these glasses can miss those of real films by about 2 eV either way. Silica's is 9.9 eV against a measured 8.9 (Afanas'ev and Stesmans, 2000)."], "quench_ps": 14.1, "partly_crystallised": false, "density_g_cm3": 5.764, "optical_permittivity_zz": 3.436, "gap_ev": {"r2scan": 4.13, "hse06": 5.11, "dielectric_dependent_pbe0": 6.269, "dielectric_dependent_pbe0_with_vibrations": 6.358}, "cations": {"Ge": {"anions_around": 4.083, "median_bond_angstrom": 1.752}, "Ta": {"anions_around": 5.722, "median_bond_angstrom": 1.965}}, "largest_force_left_ev_angstrom": 0.021, "structure_from_learned_potential": {"lattice_angstrom": [[11.463, 0.0, 0.0], [0.0, 11.463, 0.0], [0.0, 0.0, 11.463]], "sites_fractional": [["Ge", 0.7967, 0.9669, 0.3129], ["Ge", 0.3508, 0.2075, 0.3388], ["Ge", 0.9089, 0.429, 0.9262], ["Ta", 0.9653, 0.7135, 0.0306], ["Ta", 0.3193, 0.7322, 0.7019], ["O", 0.5685, 0.3363, 0.8361], ["O", 0.8082, 0.2129, 0.7747], ["Ta", 0.0439, 0.0316, 0.1574], ["O", 0.3876, 0.2402, 0.481], ["O", 0.2006, 0.8726, 0.6896], ["O", 0.5915, 0.9212, 0.6133], ["O", 0.9427, 0.0012, 0.2855], ["O", 0.2198, 0.1082, 0.5995], ["Ge", 0.1791, 0.9824, 0.8047], ["O", 0.7143, 0.0564, 0.2195], ["O", 0.3024, 0.0671, 0.8319], ["O", 0.3836, 0.9636, 0.4914], ["O", 0.3546, 0.5295, 0.4835], ["O", 0.1341, 0.2992, 0.7018], ["O", 0.8015, 0.4936, 0.4022], ["O", 0.5554, 0.1349, 0.0505], ["O", 0.9931, 0.3925, 0.3495], ["Ge", 0.8056, 0.8437, 0.8945], ["O", 0.4294, 0.7358, 0.5511], ["Ta", 0.2655, 0.2684, 0.598], ["O", 0.346, 0.7154, 0.0637], ["Ta", 0.6027, 0.1801, 0.1954], ["Ta", 0.5045, 0.5627, 0.5372], ["O", 0.0157, 0.7372, 0.4226], ["O", 0.6763, 0.8092, 0.82], ["O", 0.4778, 0.136, 0.2847], ["O", 0.1013, 0.184, 0.1699], ["O", 0.9566, 0.064, 0.0249], ["O", 0.9498, 0.8384, 0.6411], ["O", 0.1332, 0.6746, 0.019], ["Ta", 0.6719, 0.4504, 0.2943], ["Ta", 0.9579, 0.4659, 0.2105], ["O", 0.4522, 0.5404, 0.9264], ["O", 0.0371, 0.5209, 0.5477], ["O", 0.333, 0.1883, 0.0438], ["Ta", 0.2976, 0.5851, 0.9789], ["O", 0.3023, 0.312, 0.2447], ["O", 0.5631, 0.4556, 0.4201], ["O", 0.4099, 0.5835, 0.6942], ["Ta", 0.9152, 0.4259, 0.5006], ["Ta", 0.2122, 0.2937, 0.101], ["Ta", 0.7085, 0.3429, 0.7378], ["O", 0.982, 0.6386, 0.2109], ["Ta", 0.0744, 0.8046, 0.5625], ["O", 0.3733, 0.9353, 0.0292], ["O", 0.2672, 0.4558, 0.0716], ["Ge", 0.497, 0.8662, 0.5059], ["O", 0.6327, 0.6656, 0.4897], ["O", 0.202, 0.7761, 0.2373], ["O", 0.8118, 0.7972, 0.0422], ["O", 0.5408, 0.0263, 0.8471], ["O", 0.1963, 0.375, 0.4958], ["Ta", 0.2209, 0.8333, 0.0741], ["Ta", 0.9172, 0.1269, 0.8742], ["O", 0.2576, 0.6746, 0.8349], ["O", 0.1257, 0.9309, 0.469], ["O", 0.6997, 0.2602, 0.3518], ["O", 0.91, 0.5458, 0.0298], ["O", 0.7826, 0.8149, 0.3149], ["O", 0.9364, 0.7575, 0.8722], ["Ge", 0.1467, 0.3717, 0.8316], ["O", 0.376, 0.3169, 0.7053], ["Ta", 0.7531, 0.1877, 0.4853], ["O", 0.9205, 0.2784, 0.9557], ["O", 0.7758, 0.4395, 0.8554], ["O", 0.1992, 0.9824, 0.15], ["O", 0.167, 0.8913, 0.9246], ["O", 0.0628, 0.3952, 0.1188], ["O", 0.6578, 0.2322, 0.6051], ["O", 0.5556, 0.8472, 0.3656], ["O", 0.0328, 0.8511, 0.1048], ["O", 0.5744, 0.4644, 0.662], ["O", 0.2756, 0.455, 0.8409], ["Ta", 0.4156, 0.0685, 0.9591], ["Ge", 0.0974, 0.6932, 0.3023], ["Ge", 0.1929, 0.5301, 0.4906], ["O", 0.8993, 0.2523, 0.5079], ["O", 0.1655, 0.5638, 0.3442], ["O", 0.0508, 0.0708, 0.7949], ["O", 0.2389, 0.104, 0.3523], ["O", 0.0306, 0.47, 0.8431], ["O", 0.156, 0.2719, 0.9428], ["O", 0.7632, 0.0274, 0.4516], ["Ge", 0.5679, 0.9031, 0.7651], ["Ge", 0.2451, 0.0201, 0.4777], ["O", 0.8192, 0.9934, 0.8622], ["Ge", 0.6592, 0.7322, 0.3532], ["O", 0.8094, 0.4238, 0.6291], ["Ta", 0.4499, 0.4427, 0.7909], ["O", 0.1966, 0.6706, 0.5842], ["O", 0.5883, 0.3469, 0.1886], ["O", 0.434, 0.8262, 0.7699], ["O", 0.6495, 0.6122, 0.2563], ["O", 0.8059, 0.4125, 0.1883]]}, "structure_after_r2scan": {"lattice_angstrom": [[10.973, 0.15, 0.061], [0.15, 11.06, -0.035], [0.061, -0.035, 12.426]], "sites_fractional": [["Ge", 0.7904, 0.9592, 0.3218], ["Ge", 0.3046, 0.1912, 0.3317], ["Ge", 0.9039, 0.4431, 0.9262], ["Ta", 0.9726, 0.7233, 0.0218], ["Ta", 0.3115, 0.7294, 0.7099], ["O", 0.6024, 0.3224, 0.81], ["O", 0.8625, 0.2381, 0.7715], ["Ta", 0.0445, 0.0272, 0.1561], ["O", 0.348, 0.2571, 0.4513], ["O", 0.2255, 0.8827, 0.7175], ["O", 0.5769, 0.9246, 0.6252], ["O", 0.9304, 0.0014, 0.2682], ["O", 0.2155, 0.1404, 0.5966], ["Ge", 0.1971, 0.9865, 0.8229], ["O", 0.6797, 0.0213, 0.237], ["O", 0.3205, 0.0776, 0.8474], ["O", 0.3662, 0.9675, 0.4975], ["O", 0.3297, 0.4879, 0.5326], ["O", 0.1437, 0.3342, 0.7004], ["O", 0.7769, 0.3973, 0.4246], ["O", 0.563, 0.1316, 0.0645], ["O", 0.9763, 0.4575, 0.3316], ["Ge", 0.8168, 0.8647, 0.8919], ["O", 0.4193, 0.7263, 0.5634], ["Ta", 0.265, 0.3028, 0.5849], ["O", 0.3696, 0.7063, 0.0351], ["Ta", 0.5752, 0.1597, 0.2123], ["Ta", 0.5077, 0.5514, 0.5536], ["O", 0.031, 0.7868, 0.372], ["O", 0.7031, 0.8129, 0.8074], ["O", 0.4326, 0.1107, 0.2754], ["O", 0.0935, 0.1856, 0.1662], ["O", 0.9689, 0.0657, 0.0263], ["O", 0.8856, 0.8074, 0.58], ["O", 0.1438, 0.6731, 0.0082], ["Ta", 0.6476, 0.4212, 0.3099], ["Ta", 0.936, 0.4815, 0.1888], ["O", 0.4697, 0.53, 0.9084], ["O", 0.0122, 0.5898, 0.5076], ["O", 0.3331, 0.1962, 0.0347], ["Ta", 0.3075, 0.5758, 0.9627], ["O", 0.2721, 0.3019, 0.2377], ["O", 0.5354, 0.4516, 0.4308], ["O", 0.4169, 0.5704, 0.6995], ["Ta", 0.9427, 0.4249, 0.4861], ["Ta", 0.2074, 0.2935, 0.0952], ["Ta", 0.7509, 0.3547, 0.7227], ["O", 0.9961, 0.6472, 0.1943], ["Ta", 0.0284, 0.7758, 0.5261], ["O", 0.393, 0.934, 0.0302], ["O", 0.2675, 0.4524, 0.0611], ["Ge", 0.4833, 0.8664, 0.5244], ["O", 0.6393, 0.6516, 0.5077], ["O", 0.23, 0.7512, 0.207], ["O", 0.8155, 0.8168, 0.0281], ["O", 0.5565, 0.0158, 0.855], ["O", 0.1282, 0.3966, 0.504], ["Ta", 0.2414, 0.8324, 0.0686], ["Ta", 0.94, 0.1464, 0.8925], ["O", 0.2505, 0.6501, 0.8273], ["O", 0.1044, 0.9291, 0.5337], ["O", 0.6722, 0.2314, 0.341], ["O", 0.8924, 0.5581, 0.03], ["O", 0.7835, 0.8021, 0.336], ["O", 0.9557, 0.774, 0.8751], ["Ge", 0.1535, 0.3553, 0.8367], ["O", 0.3945, 0.3168, 0.6788], ["Ta", 0.7761, 0.2089, 0.4679], ["O", 0.8823, 0.2959, 0.9714], ["O", 0.7942, 0.4725, 0.829], ["O", 0.212, 0.9799, 0.1534], ["O", 0.1815, 0.8951, 0.935], ["O", 0.0501, 0.3959, 0.1157], ["O", 0.7052, 0.2374, 0.5984], ["O", 0.5498, 0.842, 0.397], ["O", 0.0438, 0.8517, 0.1019], ["O", 0.6016, 0.4634, 0.6563], ["O", 0.3008, 0.41, 0.8562], ["Ta", 0.4379, 0.0692, 0.9641], ["Ge", 0.1157, 0.6944, 0.2841], ["Ge", 0.185, 0.5523, 0.4969], ["O", 0.9421, 0.2473, 0.4819], ["O", 0.2032, 0.5928, 0.3618], ["O", 0.0631, 0.0712, 0.8038], ["O", 0.194, 0.0868, 0.3703], ["O", 0.0478, 0.4736, 0.8706], ["O", 0.1193, 0.2497, 0.9375], ["O", 0.7813, 0.0398, 0.4443], ["Ge", 0.5732, 0.8945, 0.7653], ["Ge", 0.2175, 0.0255, 0.5005], ["O", 0.8263, 0.0205, 0.8698], ["Ge", 0.6575, 0.7217, 0.3807], ["O", 0.8581, 0.4343, 0.6184], ["Ta", 0.4676, 0.4279, 0.7834], ["O", 0.1845, 0.6833, 0.5939], ["O", 0.5482, 0.3364, 0.2117], ["O", 0.4471, 0.8015, 0.7765], ["O", 0.6492, 0.598, 0.2932], ["O", 0.7804, 0.4163, 0.2022]]}, "run_times": ["r²SCAN and HSE06 on the channel's crystal in our DFT code (8 atoms): 55 s on 16 vCPUs (Intel Xeon).", "melt, quench and vibrations of the glass with PET-MAD, 6 runs (99 atoms): 1,919 to 2,270 s each on 4 vCPUs (AMD EPYC).", "r²SCAN relaxation of the glass in our DFT code, 6 runs (99 atoms): 188 to 647 s each on 16 vCPUs (AMD EPYC, Intel Xeon).", "levels of the glass in our DFT code, once with HSE06 and twice with dielectric-dependent PBE0, 6 runs (99 atoms): 262 to 554 s each on 16 vCPUs (AMD EPYC, Intel Xeon).", "melt and quench of the insulator on the channel with PET-MAD, 10 runs (236 atoms): 943 to 2,029 s each on 16 vCPUs (AMD EPYC).", "r²SCAN relaxation of the stack in our DFT code, 10 runs (236 atoms): 318 to 1,312 s each on 16 vCPUs (AMD EPYC, Intel Xeon)."]}